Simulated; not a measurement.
{"formula": "Zr2Ti2Zn", "space_group": "C2/c", "property": "electric field gradients and quadrupole couplings", "method": {"name": "r²SCAN", "program": "dft", "known_error": "In our tests on 74 crystals, none a known magnet or with a U, 83 quadrupole couplings lay typically 10% from the measured ones, but small ones can be far off, and in four salts with nearly degenerate d orbitals Fe's Mössbauer splittings were mostly 1.6 to 3 times too large."}, "notes": ["The gradients are for atoms at rest. Vzz is the tensor's principal value of largest size. A coupling is the size of eQVzz/h, for the isotope's tabulated quadrupole moment Q (Stone, IAEA, INDC(NDS)-0833, 2021).", "The gradients are those of the magnetic state, whose order, uneven filling of the orbitals or slight distortion can give a site a gradient or an asymmetry that the structure's symmetry forbids. Where it makes a site's atoms differ, the largest is given. An NQR line leaves out the hyperfine field of that order, which would split it.", "The remaining notes are on the crystal's structure and ground state.", "r²SCAN can give a metal moments that are too large, or that the real one lacks, and can choose the wrong order."], "caution": "Some of these results are doubtful; see the notes after them.", "structure": {"cell": {"a": 10.082, "b": 5.391, "c": 7.455, "beta": 111.06}, "sites": [["Zr", "8f", 0.2186, 0.1066, 0.166], ["Ti", "8f", 0.0746, 0.3211, 0.4398], ["Zn", "4e", 0, 0.8265, 0.25]], "relaxed_in": "r²SCAN", "starting_structure": "a calculated one from the Alexandria database"}, "values": {"sites": {"Zr": {"Vzz_1e21_V_per_m2": 3.72, "asymmetry": 0.53, "isotope": "91Zr", "quadrupole_coupling_size_MHz": 15.8, "highest_NQR_line_MHz": 4.53}, "Ti": {"Vzz_1e21_V_per_m2": 1.92, "asymmetry": 0.25, "isotope": "49Ti", "quadrupole_coupling_size_MHz": 11.5, "highest_NQR_line_MHz": 2.45}, "Zn": {"Vzz_1e21_V_per_m2": -1.84, "asymmetry": 0.11, "Vzz_axis": "at 25° to its shortest bond (to Ti)", "isotope": "67Zn", "quadrupole_coupling_size_MHz": 5.43, "highest_NQR_line_MHz": 1.62}}}, "ground_state": {"method": "r²SCAN", "program": "dft", "energy_above_hull_meV_per_atom": 54, "magnetic_order": "antiferromagnetic"}, "notes_on_the_results": {"notes": ["At Zr and Ti, a coarser mesh of k-points may change the gradient by up to a quarter, or by 0.04 × 10²¹ V/m² where it is small."]}, "run_times": {"this_property": ["r²SCAN single point with electric field gradients, 2 runs (20 atoms, spin-polarised): 2.2 min (240 k-points) and 4.0 min (528 k-points) on 16 vCPUs (AMD EPYC)."]}}